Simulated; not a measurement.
{"step": "CH2CN* + O* → CHCN* + OH*", "face": "Co(0001)", "about": "Part of a network of reactions for the thermal atomic layer deposition of Co on itself. The slab was cut from the crystal at rev-vdW-DF2's lattice (a = 2.478, c = 4.003 Å), and is 6.0 Å thick, with its lowest 50% of atoms held. It's a magnet in rev-vdW-DF2, with up to 1.7 μB on an atom, and the learned potentials that proposed its structures take no spin. In rev-vdW-DF2's tests of this slab with Cl, CO and an adatom, a finer k-mesh than the energies' moved an energy of adsorption by up to 0.02 eV (1.2%), a wider cell (where the site was the same) by 0.01 eV (0.7%), and more held layers by 0.02 eV (0.9%), where the percentages are of those energies' mean size. r²SCAN+rVV10 makes the clean slab a stronger magnet than rev-vdW-DF2 does (1.80 μB an atom against 1.67), and can stand apart on it: counted from CH₄ and H₂, it puts a C atom 0.67 eV higher, against at most 0.13 on the pure metals without spin.", "method": "Plane-wave PAW DFT in our DFT code. rev-vdW-DF2 made the structures and vibrations, from starts that learned potentials proposed, and r²SCAN+rVV10, optB88-vdW and RPBE are single points on those structures. optB88-vdW is close kin to rev-vdW-DF2, so their agreement shows little, and RPBE has no dispersion, so it binds large fragments too weakly. A star marks what is adsorbed. Each fragment is alone in its cell on a clean face, where a film that grows is crowded and rough. Energies are electronic, with no zero-point energy unless they say so. The slab is Co64, with its lowest 32 atoms held, in a cell of 0.85 nm² by 22.5 Å, with a dipole correction. Its k-mesh is 2×2 shifted for structures and 3×3 shifted for energies, which are extrapolated from a Gaussian smearing of 0.2 eV. Each energy had a search for lower electronic states. rev-vdW-DF2's also tested for a magnet, and the other methods have spin only where it found one. Wavenumbers are with the slab held still, so by the reduced mass the stretch of a bond to one of its atoms is too low, by up to about half where that atom is much the lighter. Reactants and products are each at their lowest found, and apart, from runs that aren't among those timed here. Atoms count as bonded within 1.22 times the sum of their covalent radii plus 0.1 Å, and hollows of different stacking aren't told apart.", "search": "The learned potential PET-MAD began 18 scans and 40 guesses with the bonds half made, and refined the lowest, which it also tried at 24 other places. Another learned potential climbed from 32 copies of the lowest tops. DFT tried 4 of the lowest paths, and a lower one may exist. Moves between sites and conformers are taken to be faster than the step. One calculator jumped between all these structures, which is the likely cause of any warning on its trajectory's energy.", "known_errors": ["Against 15 barriers of small molecules on Ru, Rh, Ir and NiAl, derived from measurements (three are those of functionals that match molecular beams, one of them RPBE), the mean absolute error was 0.41 eV (46% of the mean size) in rev-vdW-DF2, 0.50 (55%) in r²SCAN+rVV10, 0.35 (39%) in optB88-vdW and 0.16 (18%) in RPBE. On average rev-vdW-DF2 put the 7 from the gas 0.56 eV (77%) too low, the 5 splittings on the surface 0.29 eV (31%) too low and the 3 recombinations 0.28 eV (22%) too high. In rev-vdW-DF2, 29 differences between them of over 0.2 eV (0.87 on average) were 58% off, and 86% had the right sign. So rev-vdW-DF2 missed our pass mark (0.2 eV and 25%, with differences under 50% off and 85% right in sign). RPBE met it. Trends between faces are barely tested. No measured case had a halogen, a precursor or a large ligand, or was on Mo or a silicide.", "A random 162 steps were searched again on PET-MAD alone, about three times as hard and from another seed. In rev-vdW-DF2 its top was over 0.1 eV lower (about 14% of a typical barrier) in 24, and that much higher in 11. Only 10 of the lower ones were converged saddles that lead to the products, and those were at most 0.5 eV lower.", "As a test of the program alone, VASP made r²SCAN+rVV10 single points on the same structures for 1099 steps of smaller fragments without spin. Its barriers differed from our DFT code's by a mean 0.004 eV (0.6% of their mean size), and by at most 0.03."], "outcome": "The top is a saddle that was converged on DFT's forces, with a negative curvature along its mode. DFT relaxations from its two sides gave the structures before and after it. Those could stop at 0.05 eV/Å, so either may be a shelf and no true minimum.", "top_above_the_reactants_eV": {"rev-vdW-DF2": 1.21, "r²SCAN+rVV10": 1.05, "optB88-vdW": 1.28, "RPBE": 1.27, "range": "0.23 eV, 19% of their mean size (0.23 eV without RPBE)"}, "reaction_energy_eV": {"rev-vdW-DF2": 0.46, "r²SCAN+rVV10": 0.14, "optB88-vdW": 0.51, "RPBE": 0.55, "range": "0.41 eV, 99% of their mean size (0.37 eV without RPBE)", "signs": "agree"}, "rates": {"about": "By transition-state theory, at kT/h over the highest in free energy of the top and the two sides, with no tunnelling, diffusion or count of equivalent paths. Where two fragments meet, a constant is per site, and is to be multiplied by both coverages. The adsorbate's atoms vibrate harmonically on a rigid slab, with imaginary modes and those under 50 cm⁻¹ raised to that, which understates the entropy of what is loosely bound.", "°C": [200, 300, 400], "forward": {"rev-vdW-DF2_zero_point_change_to_the_top_eV": -0.15, "rev-vdW-DF2_prefactor_over_the_top_at_300_°C_per_s": "3.5e+12", "log10_rate_constant_per_s": {"rev-vdW-DF2": [1.2, 3.2, 4.6], "r²SCAN+rVV10": [2.9, 4.6, 5.8], "optB88-vdW": [0.5, 2.6, 4.1], "RPBE": [0.6, 2.7, 4.2], "range": [2.4, 2.0, 1.7], "range_without_RPBE": [2.4, 2.0, 1.7]}}, "backward": {"rev-vdW-DF2_zero_point_change_to_the_top_eV": -0.11, "rev-vdW-DF2_prefactor_over_the_top_at_300_°C_per_s": "2.5e+12", "log10_rate_constant_per_s": {"rev-vdW-DF2": [5.6, 6.7, 7.6], "r²SCAN+rVV10": [3.8, 5.3, 6.4], "optB88-vdW": [5.4, 6.6, 7.5], "RPBE": [5.9, 7.0, 7.8], "range": [2.1, 1.7, 1.4], "range_without_RPBE": [1.8, 1.4, 1.2]}}}, "in_rev-vdW-DF2": {"apart": {"CH2CN*": "C to 1 Co; C to 3 Co; N to 3 Co", "O*": "O to 3 Co", "CHCN*": "C to 3 Co (×2); N to 3 Co", "OH*": "O to 3 Co"}, "along_the_path": {"before": {"eV_against_the_top_on_the_structures_mesh": -1.21, "parting_C1–H2_Å": 1.1, "forming_H2–O6_Å": 3.23, "bonded": "C to 1 Co; C to 3 Co; N to 3 Co; O to 3 Co"}, "top": {"eV_against_the_top_on_the_structures_mesh": 0.0, "parting_C1–H2_Å": 1.47, "forming_H2–O6_Å": 1.24, "bonded": "C to 2 Co (×2); N to 3 Co; O to 3 Co"}, "after": {"eV_against_the_top_on_the_structures_mesh": -0.6, "parting_C1–H2_Å": 3.09, "forming_H2–O6_Å": 0.97, "bonded": "C to 2 Co; C to 3 Co; N to 3 Co; O to 3 Co"}}, "at_the_top": {"bonds_to_the_slab_Å": {"C1–Co(s)": [2.11, 2.14], "C4–Co(s)": [1.96, 2.14], "N5–Co(s)": [1.98, 2.04, 2.08], "O6–Co(s)": [1.9, 1.94, 2.06]}, "own_bonds_Å": {"C1–H3": 1.1, "C1–C4": 1.39, "C4–N5": 1.29, "H2–O6": 1.24}, "bader_charge_e": -1.65, "bader_charges_e": {"C1": -0.31, "H2": 0.41, "H3": 0.09, "C4": 0.29, "N5": -1.11, "O6": -1.01}, "work_function_eV": {"clean": 5.21, "with_it": 5.01}, "d_band_centre_of_the_bonded_atoms_when_clean_eV": -1.39, "moment_of_the_cell_μB": {"clean": 106.89, "with_it": 106.08}, "largest_move_of_a_slab_atom_Å": 0.15, "wavenumbers_cm-1": "1478i 168 206 267 288 319 338 374 428 471 505 668 913 984 1099 1360 1608 3023", "structure_Å": "C1 0.00 0.00 1.80; H2 0.47 -1.39 1.81; H3 0.43 0.53 2.65; C4 -1.36 -0.01 1.52; N5 -2.63 -0.18 1.44; O6 0.80 -2.50 1.36; Co(s) 0.92 -0.89 0.08; Co(s) -0.32 1.18 0.08; Co(s) -1.65 -1.04 -0.13; Co(s) -2.83 1.23 0.06; Co(s) -4.06 -0.96 0.14; Co(s) -0.40 -3.15 0.05; Co(s) 2.15 -3.10 0.10"}}, "run_times": ["a search for a fragment's poses with the learned potential PET-MAD (69 atoms): 478 s on 16 vCPUs (Intel Xeon).", "a search for a step's saddles with the learned potential PET-MAD (70 atoms): 509 s on 16 vCPUs (AMD EPYC).", "rev-vdW-DF2 search for a saddle and its ends in our DFT code, with the learned potential PET-MAD choosing the steps, 2 runs (70 atoms): 1,072 to 1,275 s each on 16 vCPUs (Intel Xeon).", "rev-vdW-DF2 relaxation of a slab in our DFT code (64 atoms): 82 s on 16 vCPUs (Intel Xeon).", "rev-vdW-DF2 single point on a slab in our DFT code, with a search for lower electronic states, 3 runs (64 to 70 atoms): 138 to 294 s each on 16 vCPUs (Intel Xeon).", "r²SCAN+rVV10 single point on a slab in our DFT code, with a search for lower electronic states, 2 runs (64 to 70 atoms): 241 to 296 s each on 16 vCPUs (AMD EPYC).", "optB88-vdW single point on a slab in our DFT code, with a search for lower electronic states, 2 runs (64 to 70 atoms): 277 to 284 s each on 16 vCPUs (Intel Xeon).", "RPBE single point on a slab in our DFT code, with a search for lower electronic states, 2 runs (64 to 70 atoms): 124 to 230 s each on 16 vCPUs (AMD EPYC, Intel Xeon).", "searches for saddles and their ends with a learned potential, and not DFT (70 atoms): 16 s on one shared H100.", "rev-vdW-DF2 force constants of an adsorbate by finite differences in our DFT code (70 atoms): 756 s on 16 vCPUs (AMD EPYC)."]}